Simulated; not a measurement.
{"formula": "Ca3Cu9Ga2", "space_group": "Immm", "property": "Bader charges", "method": {"name": "r²SCAN, with Bader's analysis of the density", "program": "our DFT code", "known_error": "In our tests on over 100 crystals, our DFT code's and VASP's mean charges of an element differed by 0.01 e in the median, and by about 0.3 e at most, in perchlorates, where our DFT code's match a calculation with all the electrons."}, "notes": ["Sites are numbered by element in the order of the structure's list, and are given only where an element's atoms differ by 0.05 e or more.", "A Bader charge is not an oxidation state: in a salt it's usually smaller, and in an alloy it also counts how the atoms share the space.", "Our own script averages the atoms' charges, and gives any maximum of the density on a bond between two like atoms of a non-metal or metalloid to those atoms.", "Electrons between the atoms, as in an electride, count as an atom's unless the density has a maximum there."], "caution": "The crystal's structure or ground state is in some doubt; see the notes after the results.", "structure": {"cell": {"a": 4.115, "b": 9.47, "c": 12.293}, "sites": [["Ca", "2a", 0, 0, 0], ["Ca", "4i", 0, 0, 0.3024], ["Cu", "2d", 0.5, 0, 0.5], ["Cu", "8l", 0, 0.2819, 0.1077], ["Cu", "8l", 0, 0.301, 0.3049], ["Ga", "4h", 0, 0.2246, 0.5]], "relaxed_in": "r²SCAN", "starting_structure": "a calculated one from the Alexandria database"}, "values": {"mean_charges_e": {"Ca": 1.39, "Cu": -0.43, "Ga": -0.13}, "charges_of_unlike_sites_e": {"Cu1": -0.3, "Cu2": -0.44, "Cu3": -0.46}, "mean_basin_volumes_Å3": {"Ca": 14.5, "Cu": 17.7, "Ga": 18.5}}, "ground_state": {"method": "r²SCAN", "program": "our DFT code", "energy_above_hull_meV_per_atom": 74, "magnetic_order": "none"}, "notes_on_the_results": {"notes": ["The remaining notes are on the crystal's structure and ground state.", "The crystal's relaxation moved far from the starting structure."]}, "run_times": {"this_property": ["Our DFT code, r²SCAN single point with Bader charges (14 atoms, 384 k-points): 22 s on 16 vCPUs (Intel Xeon)."]}}